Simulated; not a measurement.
{"formula": "Sr3Au2In9", "space_group": "Immm", "property": "Mössbauer parameters", "of": {"nucleus": "197Au"}, "method": {"name": "r²SCAN", "program": "dft", "known_error": "Those of linear gold(I) were 11 to 38% too small, and those of square-planar gold(III) up to 1.9 mm/s off, most of all where the measured one is near zero."}, "notes": ["Spin–orbit coupling is left out, which can move the gradients at and beside Au and In. In our tests it moved some heavy elements' by next to nothing, and Bi's in Bi₂Se₃ by over half.", "The line was fitted to shifts from −1.47 to +2.45 mm/s, so one outside that range may be further off."], "values": {"sites": {"Au": {"isomer_shift_mm_per_s": null, "quadrupole_splitting_mm_per_s": -0.54, "Vzz_1e21_V_per_m2": -5.03, "asymmetry": 0.26, "Vzz_axis": "along c"}}}, "structure": {"cell": {"a": 4.801, "b": 11.097, "c": 13.819}, "sites": [["Sr", "2a", 0, 0, 0], ["Sr", "4i", 0, 0, 0.3123], ["Au", "4h", 0, 0.1979, 0.5], ["In", "2d", 0.5, 0, 0.5], ["In", "8l", 0, 0.2821, 0.135], ["In", "8l", 0, 0.3681, 0.3432]], "relaxed_in": "r²SCAN", "starting_structure": "a calculated one from the Alexandria database"}, "ground_state": {"method": "r²SCAN", "program": "dft", "energy_above_hull_meV_per_atom": 50, "magnetic_order": "none"}, "notes_on_the_results": {"notes": ["The parameters are for atoms at rest. Velocities are for the γ ray of 77.3 keV. The splitting has the sign of eQVzz, for the ground level's tabulated quadrupole moment Q of +547 mb (Stone, IAEA, INDC(NDS)-0833, 2021).", "At Au the isomer shift comes out as +2.55 mm/s.", "By Löwdin's projections in the DFT code, Au's d orbitals hold 9.66 electrons, and dxy + dx²−y² − (dxz + dyz)/2 − dz² is +0.02, with z along the axis of Vzz. These counts move charge from anions to cations, so they compare only between sites with like neighbours, and to about 0.03 electron. A positive imbalance makes Vzz more positive, but uneven p orbitals, which aren't counted, often outweigh it.", "The isomer shift is against a source in Pt, from the density at the nucleus by a straight line that is fitted to the measured shifts of 12 sites. It misses those by nearly a fifth of their range, so the shift isn't given as a value."]}, "run_times": {"this_property": ["r²SCAN single point with electric field gradients (14 atoms, 640 k-points): 68 s on 4 vCPUs (Intel Xeon).", "r²SCAN single point with electric field gradients on a coarser k-mesh as a check (14 atoms, 288 k-points): 29 s on 4 vCPUs (Intel Xeon).", "r²SCAN single point (14 atoms, 288 k-points): 16 s on 16 vCPUs (AMD EPYC).", "Together these used 11 vCPU-minutes."]}}